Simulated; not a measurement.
{"formula": "LiNi3Si", "space_group": "Cmcm", "property": "Bader charges", "method": {"name": "r²SCAN, with Bader's analysis of the density", "program": "our DFT code", "known_error": "In our tests on over 100 crystals, our DFT code's and VASP's mean charges of an element differed by 0.01 e in the median, and by about 0.3 e at most, in perchlorates, where our DFT code's match a calculation with all the electrons."}, "notes": ["Sites are numbered by element in the order of the structure's list, and are given only where an element's atoms differ by 0.05 e or more.", "A Bader charge is not an oxidation state: in a salt it's usually smaller, and in an alloy it also counts how the atoms share the space.", "Our own script averages the atoms' charges, and gives any maximum of the density on a bond between two like atoms of a non-metal or metalloid to those atoms.", "Electrons between the atoms, as in an electride, count as an atom's unless the density has a maximum there."], "values": {"mean_charges_e": {"Li": 0.82, "Ni": -0.36, "Si": 0.24}, "charges_of_unlike_sites_e": {"Ni1": -0.3, "Ni2": -0.44, "Ni3": -0.33}, "mean_basin_volumes_Å3": {"Li": 2.5, "Ni": 12.3, "Si": 11.9}}, "structure": {"cell": {"a": 3.793, "b": 14.277, "c": 3.802}, "sites": [["Li", "4c", 0, 0.1508, 0.25], ["Ni", "4c", 0, 0.5559, 0.25], ["Ni", "4c", 0, 0.7503, 0.25], ["Ni", "4c", 0, 0.9437, 0.25], ["Si", "4c", 0, 0.3507, 0.25]], "relaxed_in": "r²SCAN", "starting_structure": "a calculated one from the Alexandria database"}, "ground_state": {"method": "r²SCAN", "program": "our DFT code", "energy_above_hull_meV_per_atom": 27, "magnetic_order": "none"}, "run_times": {"this_property": ["Our DFT code, r²SCAN single point with Bader charges (10 atoms, 972 k-points): 28 s on 4 vCPUs (AMD EPYC)."]}}